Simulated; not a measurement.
{"formula": "NaCuZrS3", "space_group": "Cmcm", "property": "point defect", "of": {"defect": "interstitial H"}, "method": {"name": "r²SCAN supercell at one k-point, searched from several starting structures in PBEsol, corrected for its size, and set against HSE06's band edges", "program": "VASP 6.6.1, with our DFT code for the band edges and the permittivity, and pydefect 0.10.1 for the correction"}, "notes": ["Charges from +1 to −1 were calculated, in a supercell of 60 atoms whose images lie 9.8 Å apart. There, at one mean-value k-point, away from Γ, VASP relaxed twelve defect structures with PBEsol, and then, with r²SCAN, the best at each charge that the defect held. A relaxation stops, often at its first step in the second functional, once it is predicted to gain under 4 meV more in the first or 8 meV in the second, and that gain is counted. One that runs out of steps may have up to 50 meV left. The size correction (after Kumagai and Oba) uses a static permittivity of 10 to 69 by axis.", "H₂ is taken as no richer than at 1000 K and 1 bar, and all else is at 0 K. Steam and hydrogen's other gaseous compounds are counted only as solids at 0 K, so in a crystal that hydrogen reduces easily the true formation energy is higher.", "Only its likeliest places were calculated, so a lower one may have been missed. Only the nearest neighbours are listed, so longer bonds may be left out.", "The remaining notes are on the crystal's structure and ground state.", "r²SCAN puts Cu's and Ag's filled d levels too high, so such a compound's gap is typically 0.6 to 1.1 eV too narrow, and can close."], "caution": "Some of these results are doubtful; see the notes after them.", "structure": {"cell": {"a": 3.704, "b": 12.969, "c": 9.782}, "sites": [["Na", "4c", 0, 0.2501, 0.25], ["Cu", "4c", 0, 0.5302, 0.25], ["Zr", "4a", 0, 0, 0], ["S", "4c", 0, 0.9229, 0.25], ["S", "8f", 0, 0.3693, 0.5604]], "relaxed_in": "r²SCAN", "starting_structure": "a calculated one from the Materials Project"}, "values": {"host_band_gap_eV": 1.4, "stable_charges": null, "transition_levels": [{"charges": "+1/0", "above_valence_band_eV": null, "below_conduction_band_eV": null}, {"charges": "0/-1", "above_valence_band_eV": null, "below_conduction_band_eV": null}], "formation_energy_with_fermi_level_at_valence_band_top_eV": {"+1": 0.66, "0": null, "-1": 3.16}, "formation_energy_with_fermi_level_in_mid_gap_eV": null, "growth_for_these_energies": {"favours_the_defect": "most", "chemical_potentials_from_elements_at_0_K_eV": {"H": -0.71}, "in_equilibrium_with": ["H₂ gas at 1000 K and 1 bar"]}, "unpaired_electrons": {"+1": 0, "0": 1, "-1": 0}}, "ground_state": {"method": "r²SCAN", "program": "our DFT code", "energy_above_hull_meV_per_atom": 0, "magnetic_order": "none"}, "notes_on_the_results": {"notes": ["Aligned by the mean electrostatic potential, HSE06's valence-band top lies 0.52 eV below r²SCAN's, and its conduction-band bottom 0.09 eV above r²SCAN's, whose gap is 0.79 eV with the supercell's settings. Unless it is said below, a deep level stays put while those edges move, so its depth changes by that edge's shift.", "At a charge of +1, it has 1 S at 1.34 Å. At a charge of −1, it has 2 Zr at 1.86 Å, 1 Cu at 1.96 Å and 1 S at 2.23 Å. At a charge of 0 the defect has the localised electron. 35% of its orbital is on one Zr, with 44% in all on three more Zr, up to 6.8 Å away. The first Zr's 6 bonds to S, of 2.53 to 2.65 Å, lengthen by between 0.00 and 0.06 Å.", "The following capture's numbers are only for information, and aren't settled, since the energy of one of its two charges isn't. At a charge of 0 the defect can capture a hole from the valence-band top, which frees 1.22 eV. The atoms then move, by 2.5 amu^½ Å in mass-weighted distance, and give 0.34 eV to phonons, so the emission peaks at 0.87 eV. Of that relaxation, 0.18 eV is the correction for the cell's size, mostly for the ions' polarisation beyond it. The motion and its forces are only those within the cell. By the forces that set off that motion, the phonons' mean energy is 27 meV, and so the Huang–Rhys factor is 13. That makes the band 0.22 eV wide at half its height in the cold, and 0.33 eV at 300 K. The two states' parabolas cross 0.56 eV up, which is the classical barrier to capture without light. Any error in HSE06's gap passes into these energies.", "At a charge of 0 the electron is loosely trapped. In our tests such ones came out up to 1.1 eV deeper than in HSE06, so that charge's energy and levels aren't settled. That charge may be the lowest in mid-gap, so the energy there isn't settled.", "These numbers aren't settled, and are only for information. The charges that came out stable are +1, 0 and −1. With the Fermi level at the valence-band top, the formation energy came out at 1.88 eV at a charge of 0. A localised carrier's energy is from an orbital of the distorted cell without it, and moves with its band edge from r²SCAN to HSE06. Counted from the valence-band top, the runs put the level (+1/0) at 1.22 eV and the level (0/−1) at 1.28 eV. In mid-gap the formation energy came out at 1.36 eV."], "on_the_method": {"known_error": "This sort of defect wasn't checked systematically, but donors' levels deeper than 0.1 eV were 0.4 eV from measured ones on average, and anion vacancies' 0.6 eV; formation energies were 0.5 eV off for Schottky and Frenkel pairs, nearly all in halides, and a like calculation of neutral oxygen vacancies was 0.8 eV off."}}, "run_times": {"this_property": ["Our DFT code, r²SCAN single point (12 atoms, 48 k-points): 5 s on 4 vCPUs (AMD EPYC).", "Our DFT code, HSE06 single point with band energies (12 atoms, 96 k-points, bands at 1 k-point): 95 s on 16 vCPUs (AMD EPYC).", "Our DFT code, r²SCAN single point with band energies (12 atoms, 96 k-points, bands at 4 k-points): 12 s on 4 vCPUs (AMD EPYC).", "Our DFT code, r²SCAN DFPT Γ-point phonons, permittivity and Born charges with their ground state (12 atoms, 120 k-points, 675-point k-mesh for the density and further k-points of its own for the field's response): 2.2 min on 16 vCPUs (AMD EPYC).", "pydefect, finite-size charge corrections, 18 runs: 2 to 5 s each on 4 vCPUs (AMD EPYC), summing to 59 s.", "Its runs, timed or not, include those on the perfect crystal, and any on an element, but not those behind its hull of competing phases."]}}